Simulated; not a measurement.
{"formula": "AcCdSbO", "space_group": "P4/nmm", "property": "spin–orbit splittings at the band edges", "method": {"name": "r²SCAN with spin–orbit coupling", "program": "dft", "known_error": "In our tests on 11 semiconductors with no atom heavier than tellurium, r²SCAN's split-off energies were typically 5% under the measured ones (in Carrier and Wei, arXiv:cond-mat/0403409), while its gaps are usually too narrow, and its spin splittings have had only one test against measurement (Sakano et al., arXiv:1205.3005)."}, "notes": ["The bands, and so the gap, were made self-consistent with spin–orbit coupling, with no atom moved.", "The crystal has an inversion, which with time reversal keeps every level twofold, so no band's spins are split.", "The remaining notes are on the crystal's structure and ground state.", "With spin–orbit coupling a gap in r²SCAN is usually too narrow, so it needn't be nearer the real one than the gap without."], "caution": "Some of these results are doubtful; see the notes after them.", "structure": {"origin_choice": 2, "cell": {"a": 4.443, "c": 9.967}, "sites": [["Ac", "2c", 0.25, 0.25, 0.3816], ["Cd", "2a", 0.75, 0.25, 0], ["Sb", "2c", 0.25, 0.25, 0.8108], ["O", "2b", 0.75, 0.25, 0.5]], "relaxed_in": "r²SCAN", "starting_structure": "a calculated one from the Alexandria database"}, "values": {"r²SCAN_gap_without_the_coupling_eV": 0.94, "r²SCAN_gap_with_the_coupling_eV": 0.69, "valence_top_at": "Γ", "conduction_bottom_at": "Γ", "valence_spin_splitting_meV": 0, "valence_spin_splitting_coefficient_α_eV_Å": 0, "conduction_spin_splitting_meV": 0, "conduction_spin_splitting_coefficient_α_eV_Å": 0}, "ground_state": {"method": "r²SCAN", "program": "dft", "energy_above_hull_meV_per_atom": 0, "magnetic_order": "none"}, "notes_on_the_results": {"notes": ["Without the coupling, the valence edge at Γ has three levels within 822 meV. With it, the second pair of levels there lies 398 meV lower than the first, and the third 1.21 eV lower. The closest fit to one threefold level has a split-off energy of 690 meV. That doesn't count as a value, since levels so far apart may be unrelated, and fit by chance.", "Without the coupling, the conduction edge isn't a threefold level that lies clear of the other bands, so it gets no split-off energy.", "The remaining notes are on the crystal's structure and ground state.", "Without spin–orbit coupling, a narrow gap in r²SCAN of a compound of Sb, Te, Hg or Tl can be too wide as well as too narrow."]}, "run_times": {"this_property": ["r²SCAN+SOC single point with band energies (8 atoms, 72 k-points, with a search for the band edges over many further k-points): 2.6 min on 16 vCPUs (Intel Xeon)."]}}